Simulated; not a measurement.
{"formula": "Mg3FeAl9Si5", "space_group": "P-62m", "property": "shifts of the vibrations at Γ with pressure", "method": {"name": "harmonic modes at Γ, from force constants by perturbation theory in r²SCAN, in cells with 2% less and more volume, with the shape and atoms relaxed", "program": "The DFT code, with our own scripts for the modes and their slopes", "known_error": "In our only test on a metal, Sb, the slope was nearly twice the measured one, while in 14 insulators without moments, half of 62 measured slopes, all under 10 cm⁻¹ per GPa, were met within 0.4."}, "notes": ["A Grüneisen parameter is −d ln ν/d ln V, and a slope is that times the frequency over the bulk modulus, both at zero pressure and 0 K.", "In our tests, two codes' Grüneisen parameters differed by up to 0.15 for lines above 170 cm⁻¹, and mostly by up to 0.4 for those from 90 to 150, and none under 90 was compared. For a line near 90 cm⁻¹ that pressure softens fast, they were −5.9 and −4.4.", "In our tests on 20 non-magnetic metals in r²SCAN, 1.5 times the k-points along each axis changed the highest line's Grüneisen parameter by 3% or less in 18, and by 10 and 14% in the other two.", "The k-points can move a metal's low modes far: in our tests a denser mesh raised one by half in one metal, and made a large imaginary one real in another.", "The remaining notes are on the crystal's structure and ground state.", "r²SCAN puts the magnetic metals Cr, Fe and Co too low in energy beside many of their compounds, so one that has been made can seem unstable, most of all where that element is among its competing phases."], "caution": "Some of these results are doubtful; see the notes after them.", "values": {"highest_mode_slope_cm-1_per_GPa": 6.5, "highest_mode_gruneisen_parameter": 1.48, "least_gruneisen_parameter_of_modes_from_50_cm-1": 0.9, "modes": [{"frequency_cm-1": 67, "symmetry": "E′", "allowed_in": "Raman and infrared", "gruneisen_parameter": 9.9, "slope_cm-1_per_GPa": 7.4, "kinetic_energy_and_motion": "Al 96%"}, {"frequency_cm-1": 115, "symmetry": "A2′", "allowed_in": "neither Raman nor infrared", "gruneisen_parameter": 0.9, "slope_cm-1_per_GPa": 1.1, "kinetic_energy_and_motion": "Al 67%, Si 19%"}, {"frequency_cm-1": 128, "symmetry": "E″", "allowed_in": "Raman", "gruneisen_parameter": 3.1, "slope_cm-1_per_GPa": 4.4, "kinetic_energy_and_motion": "Al 78%, Si 22%"}, {"frequency_cm-1": 143, "symmetry": "E′", "allowed_in": "Raman and infrared", "gruneisen_parameter": 2.9, "slope_cm-1_per_GPa": 4.5, "kinetic_energy_and_motion": "Mg 54%, Al 23%, Si 21%"}, {"frequency_cm-1": 148, "symmetry": "A2″", "allowed_in": "infrared", "gruneisen_parameter": 1.8, "slope_cm-1_per_GPa": 3.0, "kinetic_energy_and_motion": "Si 47%, Al 27%, Mg 19%"}, {"frequency_cm-1": 158, "symmetry": "A1″", "allowed_in": "neither Raman nor infrared", "gruneisen_parameter": 3.3, "slope_cm-1_per_GPa": 5.7, "kinetic_energy_and_motion": "Si 100%"}, {"frequency_cm-1": 163, "symmetry": "E′", "allowed_in": "Raman and infrared", "gruneisen_parameter": 2.5, "slope_cm-1_per_GPa": 4.5, "kinetic_energy_and_motion": "Mg 85%"}, {"frequency_cm-1": 174, "symmetry": "A1′", "allowed_in": "Raman", "gruneisen_parameter": 1.71, "slope_cm-1_per_GPa": 3.3, "kinetic_energy_and_motion": "Mg 82%"}, {"frequency_cm-1": 180, "symmetry": "A2′", "allowed_in": "neither Raman nor infrared", "gruneisen_parameter": 1.71, "slope_cm-1_per_GPa": 3.4, "kinetic_energy_and_motion": "Mg 48%, Al 36%, Si 16%"}, {"frequency_cm-1": 183, "symmetry": "E″", "allowed_in": "Raman", "gruneisen_parameter": 2.01, "slope_cm-1_per_GPa": 4.1, "kinetic_energy_and_motion": "Al 58%, Mg 27%"}, {"frequency_cm-1": 195, "symmetry": "E″", "allowed_in": "Raman", "gruneisen_parameter": 2.22, "slope_cm-1_per_GPa": 4.8, "kinetic_energy_and_motion": "Mg 63%, Al 37%"}, {"frequency_cm-1": 209, "symmetry": "E′", "allowed_in": "Raman and infrared", "gruneisen_parameter": 1.38, "slope_cm-1_per_GPa": 3.2, "kinetic_energy_and_motion": "Al 66%, Si 27%"}, {"frequency_cm-1": 213, "symmetry": "A1′", "allowed_in": "Raman", "gruneisen_parameter": 1.56, "slope_cm-1_per_GPa": 3.7, "kinetic_energy_and_motion": "Al 80%"}, {"frequency_cm-1": 232, "symmetry": "E″", "allowed_in": "Raman", "gruneisen_parameter": 1.52, "slope_cm-1_per_GPa": 3.9, "kinetic_energy_and_motion": "Al 65%, Si 30%"}, {"frequency_cm-1": 233, "symmetry": "A1′", "allowed_in": "Raman", "gruneisen_parameter": 1.77, "slope_cm-1_per_GPa": 4.6, "kinetic_energy_and_motion": "Si 71%, Al 24%"}, {"frequency_cm-1": 236, "symmetry": "E′", "allowed_in": "Raman and infrared", "gruneisen_parameter": 1.01, "slope_cm-1_per_GPa": 2.6, "kinetic_energy_and_motion": "Al 68%, Si 16%, Fe 15%"}, {"frequency_cm-1": 248, "symmetry": "A2″", "allowed_in": "infrared", "gruneisen_parameter": 2.82, "slope_cm-1_per_GPa": 7.8, "kinetic_energy_and_motion": "Si 55%, Al 41%; stretches Al–Si"}, {"frequency_cm-1": 252, "symmetry": "A2″", "allowed_in": "infrared", "gruneisen_parameter": 2.2, "slope_cm-1_per_GPa": 6.1, "kinetic_energy_and_motion": "Mg 64%, Si 32%"}, {"frequency_cm-1": 260, "symmetry": "E′", "allowed_in": "Raman and infrared", "gruneisen_parameter": 1.51, "slope_cm-1_per_GPa": 4.4, "kinetic_energy_and_motion": "Si 57%, Mg 34%"}, {"frequency_cm-1": 261, "symmetry": "A2″", "allowed_in": "infrared", "gruneisen_parameter": 1.37, "slope_cm-1_per_GPa": 4.0, "kinetic_energy_and_motion": "Al 51%, Fe 37%"}, {"frequency_cm-1": 269, "symmetry": "E″", "allowed_in": "Raman", "gruneisen_parameter": 0.99, "slope_cm-1_per_GPa": 3.0, "kinetic_energy_and_motion": "Al 55%, Si 43%"}, {"frequency_cm-1": 278, "symmetry": "A2′", "allowed_in": "neither Raman nor infrared", "gruneisen_parameter": 2.1, "slope_cm-1_per_GPa": 6.5, "kinetic_energy_and_motion": "Si 64%, Mg 33%"}, {"frequency_cm-1": 280, "symmetry": "A1′", "allowed_in": "Raman", "gruneisen_parameter": 1.28, "slope_cm-1_per_GPa": 4.0, "kinetic_energy_and_motion": "Al 92%"}, {"frequency_cm-1": 281, "symmetry": "A1″", "allowed_in": "neither Raman nor infrared", "gruneisen_parameter": 1.16, "slope_cm-1_per_GPa": 3.6, "kinetic_energy_and_motion": "Al 100%"}, {"frequency_cm-1": 283, "symmetry": "E′", "allowed_in": "Raman and infrared", "gruneisen_parameter": 1.03, "slope_cm-1_per_GPa": 3.2, "kinetic_energy_and_motion": "Al 47%, Si 29%, Fe 21%"}, {"frequency_cm-1": 294, "symmetry": "A2″", "allowed_in": "infrared", "gruneisen_parameter": 2.02, "slope_cm-1_per_GPa": 6.6, "kinetic_energy_and_motion": "Al 74%, Si 25%; stretches Al–Si"}, {"frequency_cm-1": 313, "symmetry": "A2′", "allowed_in": "neither Raman nor infrared", "gruneisen_parameter": 1.06, "slope_cm-1_per_GPa": 3.7, "kinetic_energy_and_motion": "Al 95%"}, {"frequency_cm-1": 322, "symmetry": "E′", "allowed_in": "Raman and infrared", "gruneisen_parameter": 1.34, "slope_cm-1_per_GPa": 4.8, "kinetic_energy_and_motion": "Fe 37%, Si 33%, Al 30%"}, {"frequency_cm-1": 359, "symmetry": "E″", "allowed_in": "Raman", "gruneisen_parameter": 1.44, "slope_cm-1_per_GPa": 5.8, "kinetic_energy_and_motion": "Al 53%, Si 47%; stretches Al–Si"}, {"frequency_cm-1": 368, "symmetry": "E′", "allowed_in": "Raman and infrared", "gruneisen_parameter": 1.41, "slope_cm-1_per_GPa": 5.7, "kinetic_energy_and_motion": "Al 55%, Si 38%; stretches Al–Si"}, {"frequency_cm-1": 380, "symmetry": "A1′", "allowed_in": "Raman", "gruneisen_parameter": 1.15, "slope_cm-1_per_GPa": 4.9, "kinetic_energy_and_motion": "Al 98%"}, {"frequency_cm-1": 385, "symmetry": "E′", "allowed_in": "Raman and infrared", "gruneisen_parameter": 1.5, "slope_cm-1_per_GPa": 6.4, "kinetic_energy_and_motion": "Al 55%, Si 40%; stretches Al–Si"}, {"frequency_cm-1": 388, "symmetry": "E″", "allowed_in": "Raman", "gruneisen_parameter": 1.58, "slope_cm-1_per_GPa": 6.8, "kinetic_energy_and_motion": "Al 55%, Si 43%; stretches Al–Si"}, {"frequency_cm-1": 393, "symmetry": "A2″", "allowed_in": "infrared", "gruneisen_parameter": 1.48, "slope_cm-1_per_GPa": 6.5, "kinetic_energy_and_motion": "Al 58%, Fe 40%"}], "bulk_modulus_GPa": 90, "percent_change_of_axes_for_1_percent_of_volume": {"a": 0.31, "c": 0.38}}, "structure": {"cell": {"a": 6.588, "c": 7.839}, "sites": [["Mg", "3f", 0.4173, 0, 0], ["Fe", "1b", 0, 0, 0.5], ["Al", "3g", 0.3751, 0, 0.5], ["Al", "6i", 0.7507, 0, 0.2784], ["Si", "1a", 0, 0, 0], ["Si", "4h", "1/3", "2/3", 0.2614]], "relaxed_in": "r²SCAN", "starting_structure": "a measured one from the Crystallography Open Database"}, "ground_state": {"method": "r²SCAN", "program": "dft", "energy_above_hull_meV_per_atom": 32, "magnetic_order": "none"}, "notes_on_the_results": {"notes": ["If it's really a metal, free electrons largely hide the infrared lines.", "A separate calculation of its harmonic spectrum, by frozen waves, found no imaginary mode at its own wavevectors."]}, "run_times": {"this_property": ["r²SCAN relaxation in a fixed cell, 5 runs (18 atoms, 448 k-points): from 16 s (2 steps) to 31 s (3 steps) on 16 vCPUs (AMD EPYC), summing to 1.8 min.", "r²SCAN DFPT Γ-point phonons with their ground state, 3 runs (18 atoms, 448 k-points): 21 to 23 min each on 16 vCPUs (AMD EPYC), summing to 67 min.", "Together these used 18 vCPU-hours."]}}